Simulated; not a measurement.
{"formula": "TiCuGeSi", "space_group": "P4/nmm", "property": "relaxed structure and formation energy", "method": {"name": "r²SCAN", "program": "dft", "known_error": "On alloys and other crystals with few anions or none in our tests, it missed measured formation enthalpies by 0.05 eV per atom and volumes by 1.5% on average. Its competing phases and elements may have used any of our builds. Put on one zero, their energies agreed within 0.13 meV per atom in nine of ten, but about one magnetic run in fifty ended in another state."}, "notes": ["A learned potential took the relaxation's first steps, and DFT finished it. No distortion of lower symmetry was looked for, except any that an order of spins or orbitals brings, so the crystal may be unstable against one.", "The hull is built from a list of measured and predicted phases of these elements, in the same method. Most of those were relaxed by a learned potential and then loosely by DFT, which in a few left the potential's cell as it was.", "In our tests the cohesive energies of 22 transition metals missed by 0.4 eV per atom on average, and a compound carries its elements' errors in proportion.", "The states at the Fermi level are averaged over about 0.1 eV.", "Our list of phases has no other structure of this formula, so none was compared."], "structure": {"origin_choice": 2, "cell": {"a": 3.64, "c": 8.628}, "sites": [["Ti", "2c", 0.25, 0.25, 0.262], ["Cu", "2a", 0.75, 0.25, 0], ["Ge", "2b", 0.75, 0.25, 0.5], ["Si", "2c", 0.25, 0.25, 0.8201]], "relaxed_in": "r²SCAN", "before_relaxation": {"source": "a calculated one from the Open Quantum Materials Database", "space_group": "P4/nmm", "origin_choice": 2, "cell": {"a": 3.659, "c": 8.646}, "sites": [["Ti", "2c", 0.25, 0.25, 0.2625], ["Cu", "2a", 0.75, 0.25, 0], ["Ge", "2b", 0.75, 0.25, 0.5], ["Si", "2c", 0.25, 0.25, 0.8164]]}}, "values": {"formation_energy_eV_per_atom": -0.373, "energy_above_hull_meV_per_atom": 54, "cohesive_energy_eV_per_atom": 4.65, "band_gap_eV": 0.0, "states_at_fermi_level_per_eV_per_atom": 0.51, "unenhanced_sommerfeld_coefficient_mJ_per_K2_per_mol_of_atoms": 1.2, "density_g_per_cm3": 6.16, "volume_Å3_per_atom": 14.29, "magnetic_order": "none", "dimensions_of_bonding": 3, "is_polar": false, "nearest_neighbours_Å": {"Cu–Si": 2.39, "Ge–Ge": 2.57, "Ti–Si": 2.67}, "neighbours": {"Ti": "4 Si at 2.67 Å, 4 Ge at 2.74 Å and 4 Cu at 2.90 Å [distorted cuboctahedron]", "Cu": "4 Si at 2.39 Å, 4 Cu at 2.57 Å and 4 Ti at 2.90 Å [cuboctahedron]", "Ge": "4 Ge at 2.57 Å and 4 Ti at 2.74 Å", "Si": "4 Cu at 2.39 Å and 4 Ti at 2.67 Å"}, "shortest_distances_of_other_pairs_Å": {"Ge–Si": 3.31, "Ti–Ti": 3.64, "Si–Si": 3.64}, "lowest_mixture_of_other_formulas": [{"formula": "TiCuSi", "space_group": "Pnma", "share_of_atoms": 0.75, "formation_energy_eV_per_atom": -0.57, "structure_is_from": "the Materials Project"}, {"formula": "Ge", "share_of_atoms": 0.25}], "energy_above_that_mixture_meV_per_atom": 54}, "notes_on_the_results": {"notes": ["The formation energy is relative to ω-Ti (lower in r²SCAN than its usual form), fcc Cu, diamond Ge and diamond Si.", "No lower state came from starting with parallel or opposed spins."]}, "run_times": {"relaxation_and_ground_state": ["The learned potential PET-MAD, first guess at the structure, which DFT may not use (8 atoms): 15 s on 4 vCPUs (AMD EPYC).", "r²SCAN single point, 11 runs: from 7 s (8 atoms, 294 k-points, light settings) to 25 s (16 atoms, 144 k-points, spin-polarised, light settings) on 4 vCPUs (Intel Xeon), summing to 2.4 min.", "r²SCAN single point, 2 runs (16 atoms, spin-polarised, light settings): 16 s (150 k-points) and 27 s (144 k-points) on 16 vCPUs (Intel Xeon).", "r²SCAN relaxation (8 atoms, 294 k-points, 5 steps): 14 s on 4 vCPUs (Intel Xeon).", "r²SCAN single point with band energies (8 atoms, 384 k-points, bands at 186 k-points): 16 s on 4 vCPUs (Intel Xeon).", "Together these used 24 vCPU-minutes."]}}